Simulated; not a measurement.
{"series": "Responses to fields and strains: Fluorite oxides with 2 La on cation sites and 1 anion vacancy, in a cell of 32 formula units, as a (001) film at -3% strain", "what_changes": "the host", "about": "These values are gathered from the members' own records, and the series may have further members that aren't given here. A pair of members is compared in the methods that have both. The methods disagree on it if two put it in opposite orders, each by more than any stated margin, and it's otherwise too close to tell if one is within that margin. Signs are counted likewise. A percentage is null where the mean size is within the margin. Agreement between methods doesn't show that they're right.", "quantities": [{"quantity": "the polar phase's static permittivity normal to the film", "methods_and_checks": ["DFT, for one domain at 0 K, from structures that the learned potential PET-MAD proposed. Each functional has its own relaxations. Against measurements, the static permittivity of stress-free cells in r²SCAN+rVV10 had errors of −31 to +145% (8 values) in HfO2 and its alloys and −11 to +27% (6 values) in ZrO2 and its alloys."], "members": [{"member": "Hf0.5Zr0.5O2", "r²SCAN+rVV10": 25.3, "r²SCAN": 25.6, "PBEsol": 26.2, "LDA": 25.9}, {"member": "HfO2", "r²SCAN+rVV10": 23.0, "r²SCAN": 23.5, "PBEsol": 23.9, "LDA": 23.2}, {"member": "ZrO2", "r²SCAN+rVV10": 28.7, "r²SCAN": 28.9, "PBEsol": 29.8, "LDA": 30.5}], "agreement": {"margin": 0.3, "all methods": {"on_each_member's_sign": {"agree": 3, "disagree": 0}, "on_each_pair's_order": {"agree": 3, "disagree": 0}}, "r²SCAN against r²SCAN+rVV10": {"on_each_member's_sign": {"agree": 3, "disagree": 0}, "on_each_pair's_order": {"agree": 3, "disagree": 0}, "mean_difference": 0.333, "mean_absolute_difference_as_percent_of_the_mean_size": 1.3, "mean_absolute_difference_in_changes_between_members_as_percent_of_their_mean_size": 5.3}, "PBEsol against r²SCAN+rVV10": {"on_each_member's_sign": {"agree": 3, "disagree": 0}, "on_each_pair's_order": {"agree": 3, "disagree": 0}, "mean_difference": 0.967, "mean_absolute_difference_as_percent_of_the_mean_size": 3.8, "mean_absolute_difference_in_changes_between_members_as_percent_of_their_mean_size": 3.5}, "LDA against r²SCAN+rVV10": {"on_each_member's_sign": {"agree": 3, "disagree": 0}, "on_each_pair's_order": {"agree": 3, "disagree": 0}, "mean_difference": 0.867, "mean_absolute_difference_as_percent_of_the_mean_size": 3.4, "mean_absolute_difference_in_changes_between_members_as_percent_of_their_mean_size": 28.1}}}, {"quantity": "the polar phase's e33, in C/m²", "methods_and_checks": ["DFT, for one domain at 0 K, from structures that the learned potential PET-MAD proposed. Each functional has its own relaxations. Signs are for an axis along the polarisation, as counted from the fluorite structure. This quantity wasn't checked against measurements in HfO2 or ZrO2."], "members": [{"member": "Hf0.5Zr0.5O2", "r²SCAN+rVV10": -0.48, "r²SCAN": -0.22, "PBEsol": -0.42, "LDA": -0.77}, {"member": "HfO2", "r²SCAN+rVV10": -0.29, "r²SCAN": -0.03, "PBEsol": -0.25, "LDA": -0.5}, {"member": "ZrO2", "r²SCAN+rVV10": -0.53, "r²SCAN": -0.23, "PBEsol": -0.48, "LDA": -0.94}], "agreement": {"margin": 0.015, "all methods": {"on_each_member's_sign": {"agree": 3, "disagree": 0}, "on_each_pair's_order": {"agree": 2, "disagree": 0, "too_close_to_tell": 1}}, "r²SCAN against r²SCAN+rVV10": {"on_each_member's_sign": {"agree": 3, "disagree": 0}, "on_each_pair's_order": {"agree": 2, "disagree": 0, "too_close_to_tell": 1}, "mean_difference": 0.273, "mean_absolute_difference_as_percent_of_the_mean_size": 63.1, "mean_absolute_difference_in_changes_between_members_as_percent_of_their_mean_size": 16.7}, "PBEsol against r²SCAN+rVV10": {"on_each_member's_sign": {"agree": 3, "disagree": 0}, "on_each_pair's_order": {"agree": 3, "disagree": 0}, "mean_difference": 0.05, "mean_absolute_difference_as_percent_of_the_mean_size": 11.5, "mean_absolute_difference_in_changes_between_members_as_percent_of_their_mean_size": 8.3}, "LDA against r²SCAN+rVV10": {"on_each_member's_sign": {"agree": 3, "disagree": 0}, "on_each_pair's_order": {"agree": 3, "disagree": 0}, "mean_difference": -0.303, "mean_absolute_difference_as_percent_of_the_mean_size": 70.0, "mean_absolute_difference_in_changes_between_members_as_percent_of_their_mean_size": 83.3}}}, {"quantity": "the polar phase's d33 with its plane clamped, in pm/V", "methods_and_checks": ["DFT, for one domain at 0 K, from structures that the learned potential PET-MAD proposed. Each functional has its own relaxations. Signs are for an axis along the polarisation, as counted from the fluorite structure. This quantity wasn't checked against measurements in HfO2 or ZrO2."], "members": [{"member": "Hf0.5Zr0.5O2", "r²SCAN+rVV10": -1.26, "r²SCAN": -0.59, "PBEsol": -1.15, "LDA": -2.0}, {"member": "HfO2", "r²SCAN+rVV10": -0.72, "r²SCAN": -0.04, "PBEsol": -0.64, "LDA": -1.24}, {"member": "ZrO2", "r²SCAN+rVV10": -1.44, "r²SCAN": -0.63, "PBEsol": -1.35, "LDA": -2.52}], "agreement": {"margin": 0.05, "all methods": {"on_each_member's_sign": {"agree": 2, "disagree": 0, "too_close_to_tell": 1}, "on_each_pair's_order": {"agree": 2, "disagree": 0, "too_close_to_tell": 1}}, "r²SCAN against r²SCAN+rVV10": {"on_each_member's_sign": {"agree": 2, "disagree": 0, "too_close_to_tell": 1}, "on_each_pair's_order": {"agree": 2, "disagree": 0, "too_close_to_tell": 1}, "mean_difference": 0.72, "mean_absolute_difference_as_percent_of_the_mean_size": 63.2, "mean_absolute_difference_in_changes_between_members_as_percent_of_their_mean_size": 19.4}, "PBEsol against r²SCAN+rVV10": {"on_each_member's_sign": {"agree": 3, "disagree": 0}, "on_each_pair's_order": {"agree": 3, "disagree": 0}, "mean_difference": 0.0933, "mean_absolute_difference_as_percent_of_the_mean_size": 8.2, "mean_absolute_difference_in_changes_between_members_as_percent_of_their_mean_size": 4.2}, "LDA against r²SCAN+rVV10": {"on_each_member's_sign": {"agree": 3, "disagree": 0}, "on_each_pair's_order": {"agree": 3, "disagree": 0}, "mean_difference": -0.78, "mean_absolute_difference_as_percent_of_the_mean_size": 68.4, "mean_absolute_difference_in_changes_between_members_as_percent_of_their_mean_size": 77.8}}}, {"quantity": "the tetragonal phase's static permittivity normal to the film, with its fourfold axis along the film's normal", "methods_and_checks": ["DFT, for one domain at 0 K, from structures that the learned potential PET-MAD proposed. Each functional has its own relaxations. Against measurements, the static permittivity of stress-free cells in r²SCAN+rVV10 had errors of −31 to +145% (8 values) in HfO2 and its alloys and −11 to +27% (6 values) in ZrO2 and its alloys."], "members": [{"member": "Hf0.5Zr0.5O2", "note": "In every method the tetragonal cell has distorted with the cell's own period, and only 65% of the Hf and Zr that could have eight bonds keep them. That can halve its permittivity.", "r²SCAN+rVV10": 20.6, "PBEsol": 22.9, "LDA": 21.7}, {"member": "ZrO2", "r²SCAN+rVV10": 19.8, "r²SCAN": 19.8, "PBEsol": 21.2, "LDA": 21.6}], "agreement": {"margin": 0.2, "all methods": {"on_each_member's_sign": {"agree": 2, "disagree": 0}, "on_each_pair's_order": {"agree": 0, "disagree": 0, "too_close_to_tell": 1}}, "PBEsol against r²SCAN+rVV10": {"on_each_member's_sign": {"agree": 2, "disagree": 0}, "on_each_pair's_order": {"agree": 1, "disagree": 0}, "mean_difference": 1.85, "mean_absolute_difference_as_percent_of_the_mean_size": 9.2, "mean_absolute_difference_in_changes_between_members_as_percent_of_their_mean_size": 112.5}, "LDA against r²SCAN+rVV10": {"on_each_member's_sign": {"agree": 2, "disagree": 0}, "on_each_pair's_order": {"agree": 0, "disagree": 0, "too_close_to_tell": 1}, "mean_difference": 1.45, "mean_absolute_difference_as_percent_of_the_mean_size": 7.2, "mean_absolute_difference_in_changes_between_members_as_percent_of_their_mean_size": 87.5}}}, {"quantity": "the monoclinic phase's static permittivity normal to the film, with its long axis (when stress-free) along the film's normal and its twofold axis in the film's plane", "methods_and_checks": ["DFT, for one domain at 0 K, from structures that the learned potential PET-MAD proposed. Each functional has its own relaxations. Against measurements, the static permittivity of stress-free cells in r²SCAN+rVV10 had errors of −31 to +145% (8 values) in HfO2 and its alloys and −11 to +27% (6 values) in ZrO2 and its alloys."], "members": [{"member": "Hf0.5Zr0.5O2", "r²SCAN+rVV10": 16.5, "r²SCAN": 16.5, "PBEsol": 16.8, "LDA": 16.1}, {"member": "HfO2", "r²SCAN+rVV10": 15.6, "r²SCAN": 15.7, "PBEsol": 16.0, "LDA": 15.3}, {"member": "ZrO2", "r²SCAN+rVV10": 17.5, "r²SCAN": 17.4, "PBEsol": 17.6, "LDA": 16.9}], "agreement": {"margin": 0.2, "all methods": {"on_each_member's_sign": {"agree": 3, "disagree": 0}, "on_each_pair's_order": {"agree": 3, "disagree": 0}}, "r²SCAN against r²SCAN+rVV10": {"on_each_member's_sign": {"agree": 3, "disagree": 0}, "on_each_pair's_order": {"agree": 3, "disagree": 0}, "mean_difference": 0.0, "mean_absolute_difference_as_percent_of_the_mean_size": 0.4, "mean_absolute_difference_in_changes_between_members_as_percent_of_their_mean_size": 10.5}, "PBEsol against r²SCAN+rVV10": {"on_each_member's_sign": {"agree": 3, "disagree": 0}, "on_each_pair's_order": {"agree": 3, "disagree": 0}, "mean_difference": 0.267, "mean_absolute_difference_as_percent_of_the_mean_size": 1.6, "mean_absolute_difference_in_changes_between_members_as_percent_of_their_mean_size": 15.8}, "LDA against r²SCAN+rVV10": {"on_each_member's_sign": {"agree": 3, "disagree": 0}, "on_each_pair's_order": {"agree": 3, "disagree": 0}, "mean_difference": -0.433, "mean_absolute_difference_as_percent_of_the_mean_size": 2.6, "mean_absolute_difference_in_changes_between_members_as_percent_of_their_mean_size": 15.8}}}]}